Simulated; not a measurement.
{"formula": "YO", "space_group": "R-3m", "property": "relaxed structure and formation energy", "method": {"name": "r²SCAN", "program": "dft", "known_error": "On oxides and halides in our tests, it missed measured formation enthalpies by 0.07 eV per atom and volumes by 1% on average. Its competing phases and elements may have used one too. Put on one zero, their energies agreed within 0.13 meV per atom in nine of ten, but about one magnetic run in fifty ended in another state."}, "notes": ["A learned potential took the relaxation's first steps, and DFT finished it. No distortion of lower symmetry was looked for, except any that an order of spins or orbitals brings, so the crystal may be unstable against one.", "The hull is built from a list of measured and predicted phases of these elements, in the same method. Most of those were relaxed by a learned potential and then loosely by DFT, which in a few left the potential's cell as it was.", "In our tests the cohesive energies of 22 transition metals missed by 0.4 eV per atom on average, and a compound carries its elements' errors in proportion.", "The states at the Fermi level are averaged over about 0.1 eV.", "A label such as Y1 counts that element's sites, in the structure's order.", "The formation energy is relative to hcp Y (ferromagnetic in r²SCAN, unlike the real metal; the moments lower that metal by about 40 meV per Y atom) and O₂ molecules."], "caution": "Some of these results are doubtful; see the notes after them.", "values": {"formation_energy_eV_per_atom": -3.138, "energy_above_hull_meV_per_atom": 88, "cohesive_energy_eV_per_atom": 6.62, "band_gap_eV": 0.0, "states_at_fermi_level_per_eV_per_atom": 0.18, "unenhanced_sommerfeld_coefficient_mJ_per_K2_per_mol_of_atoms": 0.42, "density_g_per_cm3": 4.82, "volume_Å3_per_atom": 18.07, "magnetic_order": "none", "dimensions_of_bonding": 3, "is_polar": false, "nearest_neighbours_Å": {"Y–O": 2.19}, "neighbours": {"Y1": "2 O at 2.19 Å (180° apart) and 6 Y at 3.60 Å", "Y2": "6 O at 2.32 Å [YO₆ octahedron, angles 78 to 102°]", "O": "4 Y (1 at 2.19 and 3 at 2.32 Å)"}, "lowest_mixture_of_other_formulas": [{"formula": "Y2O3", "space_group": "Ia-3", "share_of_atoms": 0.833, "formation_energy_eV_per_atom": -3.871, "structure_is_from": "the Materials Project"}, {"formula": "Y", "share_of_atoms": 0.167}], "energy_above_that_mixture_meV_per_atom": 88}, "structure": {"cell": {"a": 3.596, "c": 19.363}, "sites": [["Y", "3a", 0, 0, 0], ["Y", "3b", 0, 0, 0.5], ["O", "6c", 0, 0, 0.1131]], "relaxed_in": "r²SCAN", "before_relaxation": {"source": "a calculated one from the Alexandria database", "space_group": "R-3m", "cell": {"a": 3.625, "c": 19.478}, "sites": [["Y", "3a", 0, 0, 0], ["Y", "3b", 0, 0, 0.5], ["O", "6c", 0, 0, 0.1131]]}}, "notes_on_the_results": {"notes": ["Through its 2 O, Y1 shares corners with 6 Y (Y–O–Y 117°). Through its 6 O, Y2 shares edges with 6 Y, and corners with 6 Y (Y–O–Y 117°).", "Another structure of this formula, one from the Materials Project in space group P6_3/mmc, lies 148 meV per atom above the crystal.", "No lower state came from starting with parallel or opposed spins.", "It has no gap, as the valence and conduction bands overlap, by at least 0.29 eV.", "Its bands, in r²SCAN, touch or overlap only slightly, and that functional can close a real gap."]}, "run_times": {"relaxation_and_ground_state": ["The learned potential PET-MAD, first guess at the structure, which DFT may not use (4 atoms): 10 s on 4 vCPUs (Intel Xeon).", "r²SCAN single point, 8 runs: from 5 s (4 atoms, 256 k-points, spin-polarised, light settings) to 13 s (8 atoms, 128 k-points, spin-polarised, light settings) on 4 vCPUs (AMD EPYC), summing to 65 s.", "r²SCAN relaxation, 2 runs (4 atoms): 8 s (256 k-points, 6 steps) and 9 s (500 k-points, 5 steps) on 4 vCPUs (AMD EPYC).", "r²SCAN relaxation (4 atoms, 3,200 k-points, 5 steps): 9 s on 16 vCPUs (AMD EPYC).", "r²SCAN single point with band energies, 3 runs (4 atoms, 722 k-points): from 6 s (bands at 46 k-points) to 10 s (bands at 300 k-points) on 4 vCPUs (AMD EPYC), summing to 23 s.", "r²SCAN single point with band energies (4 atoms, 722 k-points, bands at 1,033 k-points): 5 s on 16 vCPUs (AMD EPYC).", "Together these used 11 vCPU-minutes."]}}